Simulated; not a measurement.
{"formula": "La4SnSb2", "space_group": "I-42d", "property": "plasma frequency and Fermi velocity", "method": {"name": "r²SCAN+rVV10", "program": "The DFT code and BoltzTraP2 26.3.1", "known_error": "In our tests on 28 metals, its plasma frequencies missed the measured ones by 13% in the median and were mostly too high, most of all in the magnets Fe and FeSn, at 1.7 and 2.6 times the measured."}, "notes": ["BoltzTraP2 interpolated the bands from 126 irreducible k-points. The sums over the Fermi surface are at 300 K, without spin–orbit coupling. The plasma frequency is Drude's, unscreened. All electrons are taken to have one mean free path λ, which isn't calculated. Correlations that make electrons heavier are left out."], "values": {"plasma_frequency_eV": 1.86, "rms_fermi_velocity_1e5_m_per_s": 2.02, "resistivity_times_mean_free_path_1e-16_ohm_m2": 30.9, "lowest_plasma_frequency_eV": 1.84, "highest_plasma_frequency_eV": 1.9, "resistivity_times_mean_free_path_along_best_axis_1e-16_ohm_m2": 30.3, "resistivity_times_mean_free_path_along_worst_axis_1e-16_ohm_m2": 31.2}, "structure": {"cell": {"a": 9.708, "c": 9.724}, "sites": [["La", "16e", 0.0695, 0.1789, 0.3039], ["Sn", "4a", 0, 0, 0], ["Sb", "8d", 0.3751, 0.25, 0.125]], "relaxed_in": "r²SCAN+rVV10", "starting_structure": "a calculated one from the Materials Project"}, "ground_state": {"method": "r²SCAN+rVV10", "program": "dft", "energy_above_hull_meV_per_atom": 1, "magnetic_order": "none"}, "notes_on_the_results": {"notes": ["The plasma frequency is 1.84 eV in the ab plane and 1.90 along c, with a root mean square of 1.86. On their own k-mesh, these sums have 1.07 states per eV and atom at the Fermi level.", "The resistivity times λ is 31.2 × 10⁻¹⁶ Ω m² in the ab plane and 30.3 along c, with a harmonic mean of 30.9."]}, "run_times": {"this_property": ["r²SCAN+rVV10 single point with band energies, 5 runs (14 atoms, 5×5×5 k-mesh): from 26 s (bands at 27 k-points) to 79 s (bands at 320 k-points) on 16 vCPUs (AMD EPYC), summing to 4.3 min.", "BoltzTraP2, band interpolation and Boltzmann transport, 3 runs (14 atoms, 6 bands): from 2 s (126 irreducible k-points) to 3 s (59 irreducible k-points) on 4 vCPUs (AMD EPYC), summing to 8 s.", "Together these used 70 vCPU-minutes."]}}